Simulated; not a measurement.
{"formula": "Ba3(BO3)As", "space_group": "P6_3/mmc", "property": "point defect", "of": {"defect": "interstitial H"}, "method": {"name": "HSE06 supercell at one k-point, with the atoms held where r²SCAN left them after a search in PBEsol, and corrected for its size", "program": "VASP 6.6.1, with our DFT code for the band gap and the permittivities, and pydefect 0.10.1 for the correction", "known_error": "Hydrogen's levels were 0.09 eV from measured ones on average in eight semiconductors."}, "notes": ["Charges from +1 to −1 were calculated, in a supercell of 48 atoms whose images lie 9.6 Å apart. There, at one mean-value k-point, away from Γ, VASP relaxed eleven defect structures with PBEsol, and then, with r²SCAN, the best at each charge that the defect held. A relaxation stops, often at its first step in the second functional, once it is predicted to gain under 4 meV more in the first or 8 meV in the second, and that gain is counted. One that runs out of steps may have up to 50 meV left. The size correction (after Kumagai and Oba) uses a static permittivity of 13.6 to 15.2 by axis.", "Only its likeliest places were calculated, so a lower one may have been missed. Only the nearest neighbours are listed, so longer bonds may be left out.", "The remaining notes are on the crystal's structure and ground state.", "The gap in r²SCAN is typically 20 to 30% too narrow, by our tests."], "structure": {"cell": {"a": 5.534, "c": 13.914}, "sites": [["Ba", "2b", 0, 0, 0.25], ["Ba", "4f", "1/3", "2/3", 0.6021], ["B", "2c", "1/3", "2/3", 0.25], ["As", "2a", 0, 0, 0], ["O", "6h", 0.4782, 0.9564, 0.25]], "relaxed_in": "r²SCAN", "starting_structure": "a measured one from the Crystallography Open Database"}, "values": {"host_band_gap_eV": 2.29, "stable_charges": [1, -1], "transition_levels": [{"charges": "+1/-1", "above_valence_band_eV": 1.09, "below_conduction_band_eV": 1.2}]}, "ground_state": {"method": "r²SCAN", "program": "our DFT code", "energy_above_hull_meV_per_atom": 0, "magnetic_order": "none"}, "notes_on_the_results": {"notes": ["VASP then ran HSE06 on four of the defect's structures and on the perfect cell, with the atoms held. Those are the states that were stable in r²SCAN or might become so, and the hybrid hasn't tested any other charge. The valence-band top is the perfect cell's highest level, moved by r²SCAN's step from its k-point to the true top, and the gap of 2.3 eV is HSE06's by our DFT code.", "As the Fermi level rises through the gap, the defect's charge goes from +1 to −1. (+1/−1) lies 1.09 eV above the valence-band top and 1.20 eV below the conduction-band bottom. It takes more than one electron at once (negative U), and there the charge 0 lies 0.40 eV higher.", "Counting from the valence-band top, the study from r²SCAN's energies, in the same gap, has (+1/−1) at 1.04 eV.", "At a charge of +1, it has 1 As at 1.54 Å. At a charge of −1, it has 1 B at 2.48 Å, 4 Ba at 2.50 to 2.99 Å and 3 O at 2.87 Å."]}, "run_times": {"this_property": ["Our DFT code, r²SCAN single point (16 atoms, 32 k-points): 8 s on 4 vCPUs (AMD EPYC).", "Our DFT code, HSE06 single point with band energies (16 atoms, 32 k-points, bands at 1 k-point): 52 s on 16 vCPUs (AMD EPYC).", "Our DFT code, r²SCAN single point with band energies (16 atoms, 81 k-points, bands at 4 k-points): 14 s on 4 vCPUs (AMD EPYC).", "Our DFT code, r²SCAN DFPT Γ-point phonons, permittivity and Born charges with their ground state (16 atoms, 50 k-points, further k-points of its own for the field's response): 59 s on 16 vCPUs (AMD EPYC).", "pydefect, finite-size charge corrections, 22 runs: 2 to 4 s each on 4 vCPUs, summing to 49 s.", "Its runs, timed or not, include those on the perfect crystal, and the semilocal search for the defect's structures."]}}